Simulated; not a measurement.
{"material": "Fm-3m TaC(100) on Im-3m Mo(100)", "family": "joints between two conductors", "design": {"substrate": "Mo", "film": "TaC", "fit": 1}, "method": "One abrupt interface between two stoichiometric slabs in vacuum, at 0 K, with the film strained to the substrate. Indices are on the axes of each space group's standard setting. Each crystal was relaxed beforehand in r²SCAN+rVV10 in VASP. The learned potential PET-MAD ranked its faces and endings, and with D3 chose the arrangement, and but for magnetic metals and some other magnets set the film's thinning and inner displacements and each slab's far face, which DFT holds as they are. r²SCAN+rVV10 in our DFT code (PAW, 480 eV, dipole correction) relaxed up to 6 Å on each side of the interface, and the same atoms of each slab alone, for up to three pairs of endings. The values are those of the pair with the highest work of separation less the cost of its two cuts, which is the potential's less what the bare slabs gain in DFT.", "check_against_measurements": {"summary": "The works were compared with published values for 30 pairs. The 6 pairs of solid elements, whose values rest on estimated surface energies, were 0.27 J/m² off (root mean square), but the 24 of a metal on a carbide, nitride or boride, mostly measured as liquid drops and then raised by 28% (the median by which the solid metals' calculated surface energies exceed their liquids' measured surface tensions), were 1.3 J/m² too high on average, and their differences hardly beat predicting none (1.15 against 1.26 J/m²). The work functions of 41 faces, nearly all of elements, were 0.31 eV off, and 0.11 eV too low on average. Works between other compounds, and the distance, are unchecked. About a fifth of the library was added after this comparison: most of its magnets, ordered alloys and semimetals, every crystal of over 24 atoms, and those with Pr, Nd or a noble gas.", "properties": {"work of separation": {"bar": "missed, with an error in a change of 1.18 J/m², against a bar of 0.45 and 1.44 for predicting no change", "least_change_taken_as_resolved": "1.45 J/m²"}, "contact potential": {"bar": "missed, with an error in a change of 0.41 eV, against a bar of 0.30 and 0.82 for predicting no change", "least_change_taken_as_resolved": "0.45 eV"}}}, "warnings": ["Nothing tests how far the two crystals would react in time, or whether this interface could be grown. Other faces, endings or oxygen contents can give very different values."], "substrate": {"formula": "Mo", "space_group": "Im-3m", "lattice_lengths_A": [3.149, 3.149, 3.149], "face": "(100)", "cells_in_the_ending": 1, "outer_planes_before_relaxing": "Mo, Mo at 1.6 Å", "bare_work_function_eV": 3.88}, "film": {"formula": "TaC", "space_group": "Fm-3m", "lattice_lengths_A": [4.455, 4.455, 4.455], "face": "(100)", "cells_in_the_ending": 1, "outer_planes_before_relaxing": "TaC, TaC at 2.2 Å", "on_the_relaxed_bare_face": "each element's outermost atom lies at a depth of 0.0 Å for C and 0.2 Å for Ta", "note": "The lattice lengths are the unstrained crystal's, and the bare levels the strained film's.", "bare_work_function_eV": 3.63}, "fit": "1 cell of TaC(100) on 1 of Mo(100), with [01-1] along [001], in 9.9 Å² and 20 atoms; the film is strained by −0.1% and −0.1% in the plane and +0.2% along its normal", "values": {"work_of_separation_J_per_m2": 5.76, "shortest_distance_across_A": 2.08, "contact_potential_eV": -0.25}, "standard_errors": {}, "definitions": {"work_of_separation_J_per_m2": "The energy to part the interface into two relaxed slabs, with the film still strained.", "shortest_distance_across_A": "The shortest distance between an atom of the substrate and one of the film.", "contact_potential_eV": "The film's work function less the substrate's, on the bare faces that join."}, "search": ["the learned potential PET-MAD, with D3's dispersion, relaxed 32 placings, and has a work of separation of 5.80 J/m² for this one", "TaC ends, before relaxing and in one cell of its face, in TaC, TaC at 2.2 Å"], "other_endings": [], "bonding": "shortest distance across 2.08 Å (C–Mo, the film's atom first); contacts within 1.17 times their covalent radii and 0.7 Å of both atoms' shortest: C–Mo 10.1 per nm² at 2.08 Å, Ta–Mo 10.1 per nm² at 3.52 Å", "structure": {"cell_A": [[3.149, 0.0, 0.0], [0.0, 3.149, 0.0], [0.0, 0.0, 38.4]], "symbols": "Mo Mo Mo Mo Mo Mo Mo Mo Ta C Ta C Ta C Ta C Ta C Ta C", "substrate_atoms": 8, "positions_from_the_learned_potential_A": [[1.58, 1.58, 7.2], [0.0, 0.0, 8.56], [1.58, 1.58, 10.22], [0.0, 0.0, 11.75], [1.57, 1.58, 13.36], [3.15, 0.0, 14.88], [1.57, 1.58, 16.51], [3.14, 0.01, 17.99], [3.14, 0.01, 30.97], [1.57, 1.58, 31.2], [1.57, 1.58, 28.84], [3.14, 0.0, 28.92], [3.14, 0.0, 26.67], [1.57, 1.58, 26.67], [1.57, 1.58, 24.47], [3.14, 0.01, 24.44], [3.14, 0.0, 22.21], [1.57, 1.58, 22.2], [1.57, 1.58, 19.96], [3.14, 0.01, 20.06]], "relaxed_positions_A": [[1.58, 1.58, 7.2], [0.0, 0.0, 8.56], [1.58, 1.58, 10.22], [0.0, 0.0, 11.75], [1.57, 1.58, 13.35], [3.15, 0.0, 14.87], [1.57, 1.58, 16.48], [3.15, 0.0, 17.95], [3.15, 0.01, 30.96], [1.57, 1.58, 31.18], [1.57, 1.58, 28.82], [3.15, 0.0, 28.9], [3.15, 0.0, 26.65], [1.57, 1.58, 26.65], [1.57, 1.58, 24.47], [3.15, 0.0, 24.42], [3.15, 0.0, 22.18], [1.57, 1.58, 22.2], [1.57, 1.58, 20.0], [3.15, 0.0, 20.04]], "largest_force_eV_per_A": 0.024}, "run_times": ["structure search with the learned potential PET-MAD and D3 (20 atoms): 66 s on 16 vCPUs (AMD EPYC).", "r²SCAN+rVV10 relaxation of a slab in our DFT code, 3 runs (8 to 20 atoms): 21 to 75 s each on 16 vCPUs (AMD EPYC).", "r²SCAN+rVV10 single point of a slab in our DFT code, 3 runs (8 to 20 atoms): 7 to 17 s each on 16 vCPUs (AMD EPYC)."]}